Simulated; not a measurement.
{"formula": "BaSrAg2Te2F2", "space_group": "P4mm", "property": "large polarons", "method": {"name": "r²SCAN, by Fröhlich's model and Feynman's solution of it, from the band masses, the Born charges and the vibrations at Γ", "program": "dft", "known_error": "In our tests on six simple semiconductors and halides, the electrons' coupling lay within 20% of the value that follows from measurements in five (listed by Devreese, arXiv:cond-mat/0004497) and was half of it in CuCl (whose measured phonon we took from memory), and holes, edges of d or f bands and compounds of Pb, Bi or Po weren't tested."}, "notes": ["Spin–orbit coupling is left out. Where an edge is made of the levels of Te, other than s levels, it can change that carrier's mass severalfold, and the other values change with the mass.", "Masses are in electron masses, at the polar phonons' energy from each band edge, and α is the Fröhlich coupling. The model leaves out short-range forces, which can trap a carrier whatever its α.", "The remaining notes are on the crystal's structure and ground state.", "r²SCAN puts Cu's and Ag's filled d levels too high, so such a compound's gap is typically 0.6 to 1.1 eV too narrow, and can close.", "With spin–orbit coupling a gap in r²SCAN is usually too narrow, so it needn't be nearer the real one than the gap without."], "values": {"electron_frohlich_coupling": 1.31, "electron_polaron_binding_meV": 32, "electron_polaron_mass_m_e": 0.35, "hole_frohlich_coupling": 2.73, "hole_polaron_binding_meV": 71, "hole_polaron_mass_m_e": null, "mean_longitudinal_polar_phonon_meV": 24}, "structure": {"cell": {"a": 4.439, "c": 9.715}, "sites": [["Ag", "2c", 0.5, 0, 0], ["Ba", "1a", 0, 0, 0.3634], ["Sr", "1b", 0.5, 0.5, 0.6436], ["Te", "1a", 0, 0, 0.8091], ["Te", "1b", 0.5, 0.5, 0.1925], ["F", "2c", 0.5, 0, 0.5159]], "relaxed_in": "r²SCAN", "starting_structure": "a calculated one from the Open Quantum Materials Database"}, "ground_state": {"method": "r²SCAN", "program": "dft", "energy_above_hull_meV_per_atom": 7, "magnetic_order": "none"}, "notes_on_the_results": {"notes": ["ε∞ is 5.68 and ε₀ is 13.4, and 1/ε∞ − 1/ε₀, as a mean over directions, is 0.102. The longitudinal polar modes that screen most lie between 14 and 39 meV.", "Electrons, at Γ: the conductivity mass is 0.28, and α uses ⟨√m⟩² = 0.28. Summed over the polar modes, α is 1.31, and with a mean phonon of 24 meV the length √(ħ/2mω) is 23.8 Å. The polaron is bound by 32.5 meV, and its mass is 0.35.", "Holes, at Γ: the conductivity mass is 0.86, and α uses ⟨√m⟩² = 1.1, over 2 bands. Summed over the polar modes, α is 2.73, and with a mean phonon of 25 meV the length √(ħ/2mω) is 11.7 Å. The polaron is bound by 71.0 meV, and its mass is 1.8. With the band's anisotropy, the coupling adds to the polaron's mass, to first order, as α = 3.41 would in a round band. The bands' mixing, which is left out, would make the polaron heavier. By direction and band, the masses run from about 0.19 to 47 or more, so one mass stands for them only roughly. The conductivity mass and the polaron's mass are unsure, since they depend on how the band is interpolated and averaged between the calculated directions. The band is no ellipsoid, and by a rough estimate its warping could change the polaron's mass by over a fifth. So the polaron's mass counts as no value.", "Each band within 0.12 eV of an edge is calculated out to 0.4 Å⁻¹ from it, and interpolated smoothly between the calculated directions. The conductivity mass is from the carriers' mean squared speed in those bands, by Boltzmann's weights. Their kT is set to two fifths of the phonons' energy, so that a parabolic band's current would be carried at that energy.", "For the coupling and the range of masses, a band is taken as a parabola in each direction, which understates α and the polaron's mass where it flattens further out. Where it doesn't reach the phonons' energy, the parabola is fitted where it comes nearest to that, and is rough. In the coupling, a split-off band counts by its Boltzmann factor at 300 K, or is left out if it's over 0.04 eV away and flat in some direction. A polaron's mass is the conductivity mass times the factor that Feynman's whole solution gives for the ellipsoid that best fits its band."]}, "run_times": {"this_property": ["r²SCAN DFPT Γ-point phonons, permittivity and Born charges with their ground state (8 atoms, 72 k-points, 200-point k-mesh for the density and further k-points of its own for the field's response): 34 s on 16 vCPUs (AMD EPYC).", "r²SCAN single point with band energies (8 atoms, 75 k-points, bands at 49 k-points): 18 s on 4 vCPUs (Intel Xeon).", "Together these used 10 vCPU-minutes."]}}